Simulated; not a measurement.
{"step": "Al(CH3)2Cl* → Al(CH3)Cl* + CH3*", "covered_by": "Al*, 19 in the cell, or 16.4 a nm²", "face": "Al₃Sc(111)", "about": "Part of a network of reactions for the thermal atomic layer deposition of Al3Sc on itself. The slab was cut from the crystal at rev-vdW-DF2's lattice (a = 4.094 Å), and is 7.3 Å thick, with its lowest 50% of atoms held and Al and Sc outermost. In rev-vdW-DF2 it had the lowest surface energy of 9 endings of 5 low-index faces that aren't polar, each in its smallest cell, at chemical potentials midway between those of the film's equilibria with its two neighbouring solids. In rev-vdW-DF2's tests of this slab with Cl, CO and an adatom, a finer k-mesh than the energies' moved an energy of adsorption by up to 0.03 eV (2.3%), a wider cell (where the site was the same) by 0.04 eV (2.8%), and more held layers by 0.11 eV (7.6%), where the percentages are of those energies' mean size.", "method": "Plane-wave PAW DFT in our DFT code. rev-vdW-DF2 made the structures and vibrations, from starts that learned potentials proposed, and r²SCAN+rVV10, optB88-vdW and RPBE are single points on those structures. optB88-vdW is close kin to rev-vdW-DF2, so their agreement shows little. RPBE has no dispersion, so it binds large fragments too weakly, to the slab and to each other. A star marks what is adsorbed. Energies are electronic, with no zero-point energy unless they say so. PET-MAD ran with D3 dispersion. The slab is Al48Sc16, with its lowest 32 atoms held, in a cell of 1.16 nm² by 27.5 Å, with a dipole correction. Its k-mesh is 2×2 shifted for structures and 3×3 shifted for energies, which are extrapolated from a Gaussian smearing of 0.2 eV. Each energy had a search for lower electronic states. rev-vdW-DF2's also tested for a magnet, and the other methods have spin only where it found one. In a bond or a structure the slab's atoms are marked (s) and the layer's (l), and z is from the slab's highest atom under the layer alone. Atoms count as bonded within 1.22 times the sum of their covalent radii plus 0.1 Å, and hollows of different stacking aren't told apart. Wavenumbers are with the slab held still, so by the reduced mass the stretch of a bond to one of its atoms is too low, by up to about half where that atom is much the lighter. The layer is held still too, so the stretch of a heavy atom's bond to one of its light atoms can be several times too low. The layer serves as the surface. Its atoms stay near their places in the lowest arrangement found in which all touch the slab, and none of the slab's moves by over about 1.8 Å. Each energy is taken against that layer alone. Whatever the equation names is added to the whole layer. Whether such a layer would form, or last at a process's temperature, isn't tested here. Each reactant and product is at its lowest found, in a cell of its own with the whole layer.", "the_layer_alone_in_rev-vdW-DF2": {"copies_by_their_bonds": {"Al to 2 Al and 1 Sc": 5, "Al to 1 Al": 5, "Al to 1 Al and 1 Sc": 4, "Al to 1 Sc": 2, "Al to 3 Al": 2, "Al to 2 Al": 1}, "contacts_of_bonding_length_between_copies": {"Al–Al": 57}}, "search": "The learned potential PET-MAD began 18 scans and 40 guesses with the bonds half made, and refined the lowest. DFT tried 3 of its lowest paths, and a lower one may exist. Moves between sites are taken to be faster than the step.", "known_errors": ["Against 15 barriers of small molecules on Ru, Rh, Ir and NiAl, derived from measurements (three are those of functionals that match molecular beams, one of them RPBE), the mean absolute error was 0.41 eV (46% of the mean size) in rev-vdW-DF2, 0.50 (55%) in r²SCAN+rVV10, 0.35 (39%) in optB88-vdW and 0.16 (18%) in RPBE. On average rev-vdW-DF2 put the 7 from the gas 0.56 eV (77%) too low, the 5 splittings on the surface 0.29 eV (31%) too low and the 3 recombinations 0.28 eV (22%) too high. In rev-vdW-DF2, 29 differences between them of over 0.2 eV (0.87 on average) were 58% off, and 86% had the right sign. So rev-vdW-DF2 missed our pass mark (0.2 eV and 25%, with differences under 50% off and 85% right in sign). RPBE met it. Trends between faces are barely tested. No measured case had a halogen, a precursor or a large ligand, or was on Mo or a silicide.", "In all 26 whole reactions that were checked against tabulated enthalpies (of metal halides, carbonyls and RuO₄), all four methods put the way from the gaseous precursor to the film too far uphill, by a mean 1.6 to 1.9 eV a molecule (47% to 57% of the mean size). Their spread doesn't show this error, and how it's shared among the steps is unknown.", "That check is of clean faces. Among spectators only two values were checked, water's binding among O on Ru and CO's barrier to burning among O on Rh (with 0.44 of a layer, against the measured 0.5), and the mean absolute error was 0.18 eV (20% of the mean size) in rev-vdW-DF2, 0.33 (37%) in r²SCAN+rVV10, 0.18 (21%) in optB88-vdW and 0.27 (30%) in RPBE. These are too few for a pass.", "A lower arrangement may exist. A fragment that is no step's reactant has seldom had such a start.", "Of 161 random states and tops on covered faces, a search twice as long from another seed found one lower by over 0.1 eV for 29 (18%), by 1.12 eV at most, and only a higher one for 25. It found one for 1 of the 2 that had none.", "In 14 random cases with no spin in the narrower cells, VASP's r²SCAN+rVV10 gave the saddles' heights over their two ends within 0.008 eV of this program's on average (1.0% of their mean size), and 0.04 eV at worst."], "outcome": "The top is a saddle that was converged on DFT's forces, with a negative curvature along its mode. DFT relaxations from its two sides gave the structures before and after it. Those could stop at 0.05 eV/Å, so either may be a shelf and no true minimum.", "top_above_the_reactants_eV": {"covered": {"rev-vdW-DF2": 0.19, "r²SCAN+rVV10": 0.3, "optB88-vdW": 0.23, "RPBE": 0.47, "range": "0.28 eV, 94% of their mean size (0.11 eV without RPBE)"}, "clean": {"rev-vdW-DF2": 0.44, "r²SCAN+rVV10": 0.39, "optB88-vdW": 0.5, "RPBE": 0.58}}, "top_above_the_free_molecule_eV": {"covered": {"rev-vdW-DF2": -1.22, "r²SCAN+rVV10": -1.08, "optB88-vdW": -1.3, "RPBE": -0.35, "range": "0.95 eV, 96% of their mean size (0.22 eV without RPBE)", "signs": "agree"}, "clean": {"rev-vdW-DF2": -0.99, "r²SCAN+rVV10": -1.11, "optB88-vdW": -0.98, "RPBE": -0.01}}, "rise_of_the_top_from_the_clean_face_eV": {"rev-vdW-DF2": -0.23, "r²SCAN+rVV10": 0.03, "optB88-vdW": -0.32, "RPBE": -0.33, "range": "0.36 eV, 158% of their mean size (0.35 eV without RPBE)", "signs": "too near zero to tell"}, "rates": {"about": "By transition-state theory, at kT/h over the highest in free energy of the top and the two sides, with no tunnelling, diffusion or count of equivalent paths. Where two fragments meet, a constant is per site, and is to be multiplied by both coverages. The adsorbate's atoms vibrate harmonically on a rigid slab, with imaginary modes and those under 50 cm⁻¹ raised to that, which understates the entropy of what is loosely bound. They leave out the layer's own vibrations and the entropy of its arrangements. The products apart have no energy here, so no rise to them is counted.", "°C": [200, 300, 400], "forward": {"rev-vdW-DF2_zero_point_change_to_the_top_eV": -0.01, "rev-vdW-DF2_prefactor_over_the_top_at_300_°C_per_s": "5.9e+11", "log10_rate_constant_per_s": {"rev-vdW-DF2": [9.8, 10.2, 10.4], "r²SCAN+rVV10": [8.6, 9.2, 9.6], "optB88-vdW": [9.4, 9.8, 10.1], "RPBE": [6.9, 7.7, 8.3], "range": [2.9, 2.5, 2.1], "range_without_RPBE": [1.2, 1.0, 0.8]}}, "from_the_gas": {"about": "Of an ideal gas that is trapped at every collision, and then either leaves or takes this step, on 15 sites a nm².", "collisions_per_site_and_s_at_10_Pa": [8400.0, 7600.0, 7000.0], "log10_chance_per_collision": {"rev-vdW-DF2": [0.0, 0.0, 0.0], "r²SCAN+rVV10": [0.0, 0.0, 0.0], "optB88-vdW": [0.0, 0.0, 0.0], "RPBE": [-2.2, -2.7, -3.0], "range": [2.2, 2.7, 3.0], "range_without_RPBE": [0.0, 0.0, 0.0]}}}, "in_rev-vdW-DF2": {"apart": {"Al(CH3)2Cl*": "Al to 1 Al; Cl to 1 Al", "CH3*": "C to 1 Al"}, "along_the_path": {"before": {"eV_against_the_top_on_the_structures_mesh": -0.02, "parting_Al1–C2_Å": 2.2, "bonded": "Al to 2 Al; C to 1 Al; Cl to 1 Al"}, "top": {"eV_against_the_top_on_the_structures_mesh": 0.0, "parting_Al1–C2_Å": 2.33, "bonded": "Al to 2 Al; C to 1 Al; Cl to 1 Al"}, "after": {"eV_against_the_top_on_the_structures_mesh": -0.14, "parting_Al1–C2_Å": 3.36, "bonded": "Al to 3 Al; C to 1 Al; Cl to 1 Al"}}, "at_the_top": {"bonds_to_the_slab_Å": {"Al1–Al(l)": [2.65, 2.69], "C2–Al(l)": [2.09], "Cl10–Al(l)": [2.46]}, "own_bonds_Å": {"Al1–C2": 2.33, "Al1–C6": 1.96, "Al1–Cl10": 2.33}, "bader_charge_e": -0.99, "bader_charges_e": {"Al1": 1.4, "C2": -0.89, "C6": -0.71, "Cl10": -0.87}, "work_function_eV": {"the_layer_alone": 4.2, "with_it": 4.02}, "wavenumbers_cm-1": "47 63 75 80 104 118 137 151 193 200 238 297 397 560 611 632 657 666 1174 1214 1366 1389 1392 1403 2908 2926 2954 3002 3003 3004", "structure_Å": "Al1 0.00 0.00 4.73; C2 -1.27 -1.74 5.60; H3 -0.56 -1.36 6.36; H4 -1.17 -2.84 5.71; H5 -2.27 -1.45 5.95; C6 -0.45 1.45 5.98; H7 -0.29 1.15 7.03; H8 -1.50 1.76 5.85; H9 0.18 2.33 5.78; Cl10 2.04 -0.91 5.41; Al(l) 0.29 -0.30 2.11; Al(l) -1.52 -1.86 3.52; Al(l) 2.76 -1.38 3.11"}}, "notes": ["Al(CH3)2Cl* is bound differently on the clean face (Al to 2 Al and 1 Sc; Cl to 1 Sc), so the two faces' values are of unlike states."], "doubts": ["Some of these results are doubtful; see the notes after them."], "notes_on_the_results": {"doubts": ["Al(CH3)2Cl* moves distant atoms of the slab or the layer by up to 1.41 Å, so its energy may include a change of the face itself.", "In rev-vdW-DF2 2 of 5 starts of Al(CH3)2Cl* didn't stay as they were. The lowest of those left the surface or changed its bonds, 0.06 eV above the given state.", "In rev-vdW-DF2 2 of 5 starts of Al(CH3)2Cl* on the clean face didn't stay as they were. The lowest of those became Al(CH3)2* + Cl*, 0.12 eV below the given state, which may be short-lived.", "CH3* moves distant atoms of the slab or the layer by up to 1.17 Å, so its energy may include a change of the face itself.", "On a rigid slab the saddle has no imaginary mode, so its lowest one is left out of the rates.", "The top moves an atom of the slab or the layer by 1.23 Å, so it doesn't simply lie on the face as that was cut."]}, "run_times": ["a search for a fragment's layers with the learned potential PET-MAD (84 atoms): 1,716 s on 16 vCPUs (AMD EPYC).", "anneals by molecular dynamics, and relaxations with a learned potential, and not DFT (83 atoms): 96 s on one shared H100.", "relaxations with a learned potential, and not DFT (83 atoms): 1 s on one shared H100.", "rev-vdW-DF2 relaxation of a slab in our DFT code, 5 runs (83 atoms): 60 to 98 s each on 16 vCPUs (AMD EPYC, Intel Xeon).", "rev-vdW-DF2 single point on a slab in our DFT code, with a search for lower electronic states, 4 runs (83 to 93 atoms): 43 to 574 s each on 16 vCPUs (AMD EPYC, Intel Xeon).", "a search for a fragment's poses with the learned potential PET-MAD (93 atoms): 1,122 s on 16 vCPUs (AMD EPYC).", "a search for a step's saddles with the learned potential PET-MAD (93 atoms): 1,349 s on 16 vCPUs (Intel Xeon).", "rev-vdW-DF2 search for a saddle and its ends in our DFT code, with the learned potential PET-MAD choosing the steps (93 atoms): 906 s on 16 vCPUs (Intel Xeon).", "r²SCAN+rVV10 single point on a slab in our DFT code, with a search for lower electronic states, 2 runs (83 to 93 atoms): 122 to 232 s each on 16 vCPUs (Intel Xeon).", "optB88-vdW single point on a slab in our DFT code, with a search for lower electronic states, 2 runs (83 to 93 atoms): 40 to 75 s each on 16 vCPUs (AMD EPYC, Intel Xeon).", "RPBE single point on a slab in our DFT code, with a search for lower electronic states, 2 runs (83 to 93 atoms): 32 to 74 s each on 16 vCPUs (AMD EPYC, Intel Xeon).", "rev-vdW-DF2 force constants of an adsorbate by finite differences in our DFT code, 2 runs (93 atoms): 255 to 316 s each on 16 vCPUs (AMD EPYC)."]}